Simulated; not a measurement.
{"formula": "V3Sn", "space_group": "Pm-3n", "property": "phonon-limited electrical resistivity", "method": {"name": "An attempt at harmonic phonons and their coupling to the electrons by linear response in r²SCAN, without spin–orbit coupling", "program": "dft", "known_error": "In our tests, several metals that have been made had an imaginary phonon in PBEsol, and of the 48 that didn't, three had one in r²SCAN."}, "notes": ["The run wasn't on the structure given, but on the one to which it relaxes again in r²SCAN without moments.", "The remaining notes are on the crystal's structure and ground state.", "r²SCAN can give a metal moments that are too large, or that the real one lacks, and can choose the wrong order.", "r²SCAN's large moments on V made several metals' volumes over 5% too large in our tests."], "caution": "The crystal's structure or ground state is in some doubt; see the notes after the results.", "structure": {"cell": {"a": 5.027}, "sites": [["V", "6c", 0.25, 0, 0.5], ["Sn", "2a", 0, 0, 0]], "relaxed_in": "r²SCAN", "starting_structure": "a measured one from the Crystallography Open Database"}, "values": {"resistivity_300K_microohm_cm": null}, "ground_state": {"method": "r²SCAN", "program": "dft", "energy_above_hull_meV_per_atom": 0, "magnetic_order": "antiferromagnetic"}, "notes_on_the_results": {"notes": ["No value is given. The ground state has moments, which a run in PBEsol didn't keep, and this calculation is of the crystal without them.", "In r²SCAN it has an imaginary harmonic phonon, of 2.5i meV at q = (0.5, 0, 0) in the reciprocal axes of the cell that is given. The crystal may distort, or be held by its atoms' own motion, or the functional may be wrong. A mode this small can also come from too few k-points. Over the two modes of that frequency, V has 73% of the atoms' mean square displacement and Sn 27%. Of the mean square motion between V and its nearest neighbours (V), nearly all is across the bonds. There were 2 runs, in which the phonons' mesh, the k-points and the Fermi surface's mesh stood for supercells of the following widths. At 15, 30 and 89 Å, some phonons came out imaginary between the calculated wavevectors. At 17, 34 and 103 Å, a calculated phonon was imaginary, at 2.5i meV.", "The remaining notes are on the crystal's structure and ground state.", "In its magnetic order, a distortion strains the crystal by up to 0.3% and shifts atoms by up to 0.04 Å, which is averaged out in the structure that is given.", "Spin–orbit coupling takes the ground state's density of states at the Fermi level from 0.18 to 0.30 per eV per atom."]}, "run_times": {"this_property": ["r²SCAN single point, 2 runs (8 atoms): 5 s (5×5×5 k-mesh) and 6 s (686 k-points) on 4 vCPUs (AMD EPYC).", "r²SCAN relaxation (8 atoms, 500 k-points, 6 steps): 10 s on 4 vCPUs (AMD EPYC).", "r²SCAN DFPT electron–phonon coupling with its ground state, Boltzmann resistivity and Eliashberg equations, completed despite an imaginary phonon (8 atoms, 6×6×6 k-mesh, 3×3×3 q-mesh, 18×18×18 fine k- and q-mesh): 8.0 min on 16 vCPUs (AMD EPYC).", "r²SCAN DFPT electron–phonon coupling with its ground state, Boltzmann resistivity and Eliashberg equations, stopped early after an imaginary phonon (8 atoms, 256 k-points, 32-point q-mesh): 64 s on 60 vCPUs (Intel Xeon).", "Together these used 3.2 vCPU-hours."]}}